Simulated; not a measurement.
{"formula": "Mg3NiPd2Ga3", "space_group": "P-62m", "property": "orbital make-up of the electronic states", "method": {"name": "r²SCAN, with Löwdin's projections of the states", "program": "our DFT code", "known_error": "In our tests on 61 crystals, our DFT code and VASP agreed within 0.05 eV on a centre and 1 point on a share nine times in ten, but another choice of orbitals often changes a share by 10 to 60% of itself, and typically moves a centre by 0.1 eV, or by 0.3 for an early metal's d and 0.7 for a metal's p."}, "notes": ["Our DFT code projects the states on free atoms' orbitals, made orthogonal by Löwdin's method, and our own script averages over energy, so counts and shares are approximate.", "A shell's centre is the mean energy of the middle 80% of its filled states, over all its element's atoms, and its marks are the means around their 10% and 90% points. Its count includes its share of the bonds, so a formally empty shell has one too.", "Energies are from the Fermi level, and states are counted down to −12 eV, or −17 for Ga 4s and Ga 4p. A shell may have gaps between its marks, so its centre is a mean and needn't be a level. Weight in a distant band can pull a mark far out, and the centre too.", "Densities of states are of both spins, and are converged to about 5%, except beside narrow peaks and in dips. Those at the Fermi level are averaged over about 0.1 eV, so beside a steep edge they take in its tail.", "The rest of the states lies in shells that aren't named, such as most elements' outer s, or in no orbital, as between the atoms. Most metals' empty p shells aren't projected on, so their neighbours' counts and shares take in part of that weight."], "values": {"filled_shells": {"Ni 3d": {"electrons_per_atom": 8.9, "centre_eV": -1.98, "lower_mark_eV": -3.2, "upper_mark_eV": -1.0}, "Pd 4d": {"electrons_per_atom": 9.5, "centre_eV": -3.38, "lower_mark_eV": -4.5, "upper_mark_eV": -2.2}, "Ga 4s": {"electrons_per_atom": 1.4, "centre_eV": -6.37, "lower_mark_eV": -9.0, "upper_mark_eV": -1.6}, "Ga 4p": {"electrons_per_atom": 2.6, "centre_eV": -3.24, "lower_mark_eV": -6.8, "upper_mark_eV": -0.5}}, "states_at_the_fermi_level_per_eV_per_atom": 0.33, "mean_states_per_eV_per_atom_in_ranges_from_the_fermi_level": {"−1.5 to 0 eV": 0.46, "−0.3 to 0 eV": 0.34, "0 to 0.3 eV": 0.33, "0 to 1.5 eV": 0.3}, "shares_at_the_fermi_level_percent": {"Ga 4p": 44, "Ni 3d": 13, "Pd 4d": 9, "Ga 4s": 8, "the rest": 25}, "states_at_the_fermi_level_per_eV_per_atom_of_its_element": {"Ni 3d": 0.4, "Pd 4d": 0.13, "Ga 4s": 0.083, "Ga 4p": 0.44}}, "structure": {"cell": {"a": 7.196, "c": 3.138}, "sites": [["Mg", "3f", 0.3863, 0, 0], ["Ni", "1a", 0, 0, 0], ["Pd", "2d", "1/3", "2/3", 0.5], ["Ga", "3g", 0.7324, 0, 0.5]], "relaxed_in": "r²SCAN", "starting_structure": "a calculated one from the Alexandria database"}, "ground_state": {"method": "r²SCAN", "program": "our DFT code", "energy_above_hull_meV_per_atom": 38, "magnetic_order": "none"}, "notes_on_the_results": {"notes": ["Within 1.5 eV of the Fermi level the density of states, per eV and atom and averaged over about 0.1 eV, is highest (0.60) at −0.90 eV. Within 1.5 eV of the Fermi level it is lowest (0.24) at +0.95 eV."]}, "run_times": {"this_property": ["Our DFT code, r²SCAN single point with density of states (9 atoms, 396 k-points, 2,541-point k-mesh for the density of states): 18 s on 16 vCPUs (AMD EPYC)."]}}